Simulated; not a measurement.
{"formula": "NbO2", "space_group": "I4_1/a", "property": "the elastic constants, and the bulk, shear and Young's moduli", "method": {"name": "small strains, starting from the crystal as relaxed in BEEF-vdW", "program": "VASP 6.6.1", "run_in": "BEEF-vdW", "as_run": ["VASP strained the relaxed crystal, in BEEF-vdW."], "in_general": "The cell is strained slightly along each independent direction, its atoms are relaxed, and the elastic constants are read from the stresses, in the ground state's own method and magnetic order. The moduli are Hill's means for a dense polycrystal at 0 K. They say how a perfect crystal gives at first, and nothing of when it yields or breaks. Our DFT code, VASP or ABINIT gives the forces and stresses, and our own scripts fit the constants to them. Outside our DFT code they also relax the atoms, and they correct VASP's stress for its cutoff."}, "notes": ["VASP strained the relaxed crystal, in BEEF-vdW."], "structure": {"origin_choice": 2, "cell": {"a": 13.831, "c": 6.066}, "sites": [["Nb", "16f", 0.1136, 0.1245, 0.4736], ["Nb", "16f", 0.1251, 0.3847, 0.2188], ["O", "16f", 0.0131, 0.3742, -0.0113], ["O", "16f", 0.0252, 0.3757, 0.5033], ["O", "16f", 0.1249, 0.0229, 0.7487], ["O", "16f", 0.1251, 0.0135, 0.2583]], "relaxed_in": "BEEF-vdW", "starting_structure": "a measured one from the Crystallography Open Database"}, "values": {"bulk_modulus_in_GPa": 201, "shear_modulus_in_GPa": 81, "Young's_modulus_in_GPa": 214}, "notes_on_the_results": {"notes": ["Elastic constants in GPa (atoms relaxed under strains of about 1%, x along a and y in the plane of a and b): C₁₁ = 323, C₁₂ = 124, C₁₃ = 145, C₃₃ = 333, C₄₄ = 85.4, C₆₆ = 55.1, C₁₆ = −0.4.", "A polycrystal, by Hill's mean: bulk modulus 201 GPa, shear modulus 81.1 GPa, Young's modulus 214 GPa, Poisson's ratio 0.32."]}, "run_times": {"this_calculation": ["The learned potential PET-OMat, finite-difference Hessian to precondition DFT's relaxation, 5 runs (48 atoms): 16 to 35 s each on 4 vCPUs (AMD EPYC), summing to 2.2 min.", "VASP, BEEF-vdW relaxation in a fixed cell for the elastic constants, 5 runs (48 atoms, 81 k-points): from 25 min (2 steps) to 3.1 h (6 steps) on 32 vCPUs, summing to 7.7 h.", "Together these used 246 vCPU-hours."]}}